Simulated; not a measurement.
{"formula": "EuSeO3", "space_group": "Pnma", "property": "Bader charges", "method": {"name": "r²SCAN, with Bader's analysis of the density", "program": "our DFT code", "known_error": "In our tests on over 100 crystals, our DFT code's and VASP's mean charges of an element differed by 0.01 e in the median, and by about 0.3 e at most, in perchlorates, where our DFT code's match a calculation with all the electrons."}, "notes": ["A Bader charge is not an oxidation state: in a salt it's usually smaller, and in an alloy it also counts how the atoms share the space.", "Our own script averages the atoms' charges, and gives any maximum of the density on a bond between two like atoms of a non-metal or metalloid to those atoms.", "The remaining notes are on the crystal's structure and ground state.", "r²SCAN can make the volume of a compound of divalent Eu 5% too small.", "r²SCAN puts europium's filled 4f states too high, so the real gap may be much wider than r²SCAN's.", "r²SCAN can choose the wrong magnetic order, or give one to a crystal that really has none."], "structure": {"cell": {"a": 12.367, "b": 5.418, "c": 4.441}, "sites": [["Eu", "4c", 0.1492, 0.25, 0.0367], ["Se", "4c", 0.4226, 0.25, 0.0035], ["O", "4c", 0.4438, 0.25, 0.624], ["O", "8d", 0.1665, 0.5097, 0.5404]], "relaxed_in": "r²SCAN", "starting_structure": "a calculated one from the Open Quantum Materials Database"}, "values": {"mean_charges_e": {"Eu": 1.71, "Se": 1.93, "O": -1.22}, "mean_basin_volumes_Å3": {"Eu": 18.0, "Se": 13.4, "O": 14.3}}, "ground_state": {"method": "r²SCAN", "program": "our DFT code", "energy_above_hull_meV_per_atom": 39, "magnetic_order": "ferromagnetic"}, "run_times": {"this_property": ["Our DFT code, r²SCAN single point with Bader charges (20 atoms, 120 k-points, spin-polarised): 39 s on 16 vCPUs (Intel Xeon)."]}}